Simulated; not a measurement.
{"formula": "TbHo3S6", "space_group": "P2_1/m", "property": "point defect", "of": {"defect": "interstitial Tb"}, "method": {"name": "r²SCAN supercell at one k-point, searched from several starting structures in PBEsol, corrected for its size, and set against HSE06's band edges, with the 4f electrons of Tb held in the core, as many as Tb³⁺ has", "program": "VASP 6.6.1, with our DFT code for the band edges and the permittivity, and pydefect 0.10.1 for the correction", "known_error": "This sort of defect wasn't checked systematically, but donors' levels deeper than 0.1 eV were 0.4 eV from measured ones on average, and anion vacancies' 0.6 eV; any level at which the 4f shell of Tb gains or loses an electron is missing, and so is any charge that needs one; formation energies were 0.5 eV off for Schottky and Frenkel pairs, nearly all in halides, and a like calculation of neutral oxygen vacancies was 0.8 eV off."}, "notes": ["Charges from +3 to +1 were calculated, in a supercell of 60 atoms whose images lie 11.0 Å apart. There, at one mean-value k-point, away from Γ, VASP relaxed nine defect structures with PBEsol, and then, with r²SCAN, the best at each charge that the defect held. A relaxation stops, often at its first step in the second functional, once it is predicted to gain under 4 meV more in the first or 8 meV in the second, and that gain is counted. One that runs out of steps may have up to 50 meV left. The size correction (after Kumagai and Oba) uses a static permittivity of 14.6 to 17.7 by axis.", "The remaining notes are on the crystal's structure and ground state.", "Tb and Ho are calculated as trivalent, with their 4f electrons held in the core, so those moments and levels are left out. Their PAW files are pslibrary's, regenerated with an added f projector that was set by agreement with VASP.", "The gap in r²SCAN is typically 20 to 30% too narrow, by our tests."], "caution": "Some of these results are doubtful; see the notes after them.", "values": {"host_band_gap_eV": 1.9, "stable_charges": [3, 2, 1, 0], "further_charges_may_be_stable": true, "transition_levels": [{"charges": "+3/+2", "above_valence_band_eV": 1.55, "below_conduction_band_eV": 0.34}, {"charges": "+2/+1", "above_valence_band_eV": 1.73, "below_conduction_band_eV": 0.16}, {"charges": "+1/0", "above_valence_band_eV": 1.86, "below_conduction_band_eV": 0.04, "kind": "shallow donor"}], "formation_energy_with_fermi_level_at_valence_band_top_eV": {"+3": -3.19, "+2": -1.64, "+1": 0.1, "0": 1.96}, "formation_energy_with_fermi_level_in_mid_gap_eV": -0.34, "growth_for_these_energies": {"favours_the_defect": "most", "chemical_potentials_from_elements_at_0_K_eV": {"Tb": -2.28}, "in_equilibrium_with": ["solid Ho₂S₃ (structure by analogy)", "solid Tb₂S₃ from the Materials Project", "solid Tb₄HoS₇ from Alexandria"]}, "opposite_growth": {"chemical_potentials_from_elements_at_0_K_eV": {"Tb": -5.96}, "in_equilibrium_with": ["solid Tb₂S₃ from the Materials Project", "solid TbS₂ from the Materials Project"], "adds_to_formation_energy_eV": 3.68}, "unpaired_electrons_outside_4f_shells": {"+3": 0, "+2": 1, "+1": 0}}, "structure": {"cell": {"a": 10.966, "b": 3.925, "c": 11.233, "beta": 108.77}, "sites": [["Tb", "2e", 0.0452, 0.25, 0.1913], ["Ho", "2e", 0.1611, 0.25, 0.5843], ["Ho", "2e", 0.4343, 0.25, 0.3317], ["Ho", "2e", 0.682, 0.25, 0.0032], ["S", "2e", 0.1122, 0.25, 0.9626], ["S", "2e", 0.3973, 0.25, 0.5623], ["S", "2e", 0.4774, 0.25, 0.1127], ["S", "2e", 0.7433, 0.25, 0.7757], ["S", "2e", 0.8077, 0.25, 0.2509], ["S", "2e", 0.9184, 0.25, 0.5975]], "relaxed_in": "r²SCAN", "starting_structure": "a calculated one from the Alexandria database"}, "ground_state": {"method": "r²SCAN", "program": "our DFT code", "energy_above_hull_meV_per_atom": 3, "magnetic_order_without_4f_moments": "none"}, "notes_on_the_results": {"notes": ["Aligned by the mean electrostatic potential, HSE06's valence-band top lies 0.36 eV below r²SCAN's, and its conduction-band bottom 0.10 eV above r²SCAN's, whose gap is 1.44 eV with the supercell's settings. The 4f electrons of Tb and Ho are held in the core, so any band edge, level or trapping that they would bring is left out. Unless it is said below, a deep level stays put while those edges move, so its depth changes by that edge's shift.", "The level (+1/0) is shallow: no supercell had that charge, and a hydrogen-like model with a calculated band mass of 0.72 free-electron masses binds it by roughly 0.038 eV. At a charge of +2 and +1 the electron has a wide orbital made of the band's own states, so that electron's energy is counted from the conduction-band bottom, and moves with it from r²SCAN to HSE06.", "At a charge of +3, it has 6 S at 2.57 to 2.93 Å. At a charge of +2, with one unpaired electron and 46% of the atoms' spin on four Tb and two Ho, it has 6 S at 2.57 to 2.93 Å. At a charge of +1, it has 6 S at 2.57 to 2.92 Å.", "These energies put the crystal 3 meV per atom above its competing phases of other formulas, which is within the functional's error, so it is taken as level with them, which narrows the chemical potentials' range or fixes them. From its element at 0 K, whatever else that would form, it costs 2.28 eV less.", "The following capture's numbers are only for information, and aren't settled, since a carrier has a wide orbital, which so small a cell confines. At a charge of +2 the defect can capture a hole from the valence-band top, which frees 1.55 eV. The atoms then move, by 0.9 amu^½ Å in mass-weighted distance, and give 0.16 eV to phonons, so the emission peaks at 1.39 eV. Of that relaxation, 0.13 eV is the correction for the cell's size, mostly for the ions' polarisation beyond it. The motion and its forces are only those within the cell. They relax too little within the cell for the phonons' energy to be told from noise, but by a classical estimate the band is 0.21 eV wide at half its height at 300 K. As it came, that energy is 26 meV, for a Huang–Rhys factor of 6.1, which is only for information. The two states' parabolas cross 3.1 eV up, which is the classical barrier to capture without light. Any error in HSE06's gap passes into these energies.", "No run was made at a charge of 0, so a deeper state there isn't ruled out. No run was made at a negative charge, since the search stops where PBEsol shows no level of the defect's own for more electrons, so such a state isn't ruled out.", "With the Fermi level less than 1.06 eV above the valence-band top its energy is below zero, so it would form until it had pushed the Fermi level back.", "The charge +2 is stable by only 0.09 eV, which is within this method's error, so it may not be stable at all. Each charge's spin was chosen at a k-point that splits degenerate levels, and in PBEsol unless another came close there, so a higher one may be the true one. Only its likeliest places were calculated, so a lower one may have been missed. Only the nearest neighbours are listed, so longer bonds may be left out."]}, "run_times": {"this_property": ["Our DFT code, r²SCAN single point (20 atoms, 24 k-points): 16 s on 4 vCPUs (Intel Xeon).", "Our DFT code, HSE06 single point (20 atoms, 48 k-points): 2.0 min on 32 vCPUs (Intel Xeon).", "Our DFT code, r²SCAN single point with band energies (20 atoms, 48 k-points, bands at 4 k-points): 31 s on 4 vCPUs (Intel Xeon).", "Our DFT code, r²SCAN DFPT Γ-point phonons, permittivity and Born charges with their ground state (20 atoms, 48 k-points, 336-point k-mesh for the field's response in a reduced basis): 26 min on 16 vCPUs (Intel Xeon).", "pydefect, finite-size charge corrections, 16 runs: 2 s each on 4 vCPUs, summing to 32 s.", "Its runs, timed or not, include those on the perfect crystal, and any on an element, but not those behind its hull of competing phases."]}}